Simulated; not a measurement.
{"formula": "Rb3Mn2I8", "space_group": "R-3m", "property": "magnetic ground state among collinear orders", "method": {"name": "r²SCAN+U+rVV10 (U = 1.7 eV on Mn)", "program": "dft", "known_error": "On oxides and halides with a U in our tests, it told rightly whether a magnet has a net moment or is an antiferromagnet in 158 of 184, missed measured ordered moments by 0.3 μB on average, and gave an order to 10 of 11 that really have none. Its competing phases and elements may have used any of our builds. Put on one zero, their energies agreed within 0.13 meV per atom in nine of ten, but about one magnetic run in fifty ended in another state."}, "notes": ["The moments are spins alone, and a site's is that within a sphere whose radius is about 0.4 of its atom's shortest bond.", "A label such as I2 counts that element's sites, in the structure's order.", "The values with spin–orbit coupling rest on a further run, with no atom moved and the spins started along c. All the others leave it out.", "The polarisation is averaged over about 0.1 eV."], "caution": "Some of these results are doubtful; see the notes after them.", "values": {"magnetic_order": "ferromagnetic", "kind_of_order_is_decided_in_this_method": false, "net_moment_μB_per_formula_unit": 9.0, "magnetisation_T": 0.18, "site_moments_μB": {"Mn": 4.38, "I2": -0.05}, "spin_polarisation_at_fermi_level_percent": 100, "whole_band_gap_of_the_insulating_spin_eV": 3.75, "with_spin_orbit": {"sizes_of_spin_moments_μB": {"Mn": 4.39}, "net_spin_moment_μB_per_formula_unit": 9.03}, "without_it_on_the_same_k_points": {"sizes_of_spin_moments_μB": {"Mn": 4.38}, "net_spin_moment_μB_per_formula_unit": 9.0}, "list_of_orders": [{"order": "spins opposed in all of the Mn–Mn pairs at 6.08 Å and none at 6.27 Å", "energy_meV_per_magnetic_atom": -0.1}, {"order": "parallel spins", "energy_meV_per_magnetic_atom": 0}, {"order": "spins opposed in none of the Mn–Mn pairs at 6.08 Å and all at 6.27 Å", "energy_meV_per_magnetic_atom": 0.5}, {"order": "spins opposed in all of the Mn–Mn pairs at 6.08 Å and all at 6.27 Å", "energy_meV_per_magnetic_atom": 1.2}]}, "structure": {"cell": {"a": 7.993, "c": 30.968}, "sites": [["Rb", "3a", 0, 0, 0], ["Rb", "6c", 0, 0, 0.2037], ["Mn", "6c", 0, 0, 0.4019], ["I", "6c", 0, 0, 0.3165], ["I", "18h", 0.1584, 0.8416, 0.1043]], "relaxed_in": "r²SCAN+U+rVV10 (U = 1.7 eV on Mn)", "starting_structure": "a calculated one from the Alexandria database"}, "ground_state": {"method": "r²SCAN+U+rVV10", "program": "dft", "energy_above_hull_meV_per_atom": 82}, "notes_on_the_results": {"notes": ["By their coarse meshes of k-points, the list's energies can be several meV off.", "The magnetic order is undecided, since the lowest states are too close to rank with confidence. One of them has opposed spins and no net moment, and the values are for another.", "No state is clearly lower than this one, of those found from ten collinear starts. The list's distances and energies, per Mn, are from rougher runs with fewer k-points, on the structure relaxed from parallel spins. With the full k-points, and relaxed only where that promised a gain, the best other state lies 0.1 meV per Mn lower. That is so slight that parallel spins are shown by convention. The list leaves out further states, from +43 up.", "The electrons with a U may settle in several states, and this is the lowest that a search found in this cell.", "It is a half-metal, with its gap in the minority spin.", "The crystal comes out as a metal with its U, which suits insulators: a U favours moments, and an order of charges or orbitals that would open a gap can be missed.", "Spin–orbit coupling takes the ground state's density of states at the Fermi level from 0.53 to 0.41 per eV per atom."]}}